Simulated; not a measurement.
{"formula": "Sc5HfCo6", "space_group": "Cmmm", "property": "Bader charges", "method": {"name": "r²SCAN, with Bader's analysis of the density", "program": "our DFT code", "known_error": "In our tests on over 100 crystals, our DFT code's and VASP's mean charges of an element differed by 0.01 e in the median, and by about 0.3 e at most, in perchlorates, where our DFT code's match a calculation with all the electrons."}, "notes": ["Sites are numbered by element in the order of the structure's list, and are given only where an element's atoms differ by 0.05 e or more.", "A Bader charge is not an oxidation state: in a salt it's usually smaller, and in an alloy it also counts how the atoms share the space.", "Our own script averages the atoms' charges, and gives any maximum of the density on a bond between two like atoms of a non-metal or metalloid to those atoms.", "Electrons between the atoms, as in an electride, count as an atom's unless the density has a maximum there.", "The values leave out spin–orbit coupling.", "The remaining notes are on the crystal's structure and ground state.", "r²SCAN puts the magnetic metals Cr, Fe and Co too low in energy beside many of their compounds, so one that has been made can seem unstable, most of all where that element is among its competing phases.", "r²SCAN can give a metal moments that are too large, or that the real one lacks, and can choose the wrong order."], "structure": {"cell": {"a": 4.44, "b": 13.321, "c": 6.285}, "sites": [["Sc", "2a", 0, 0, 0], ["Sc", "4i", 0, 0.3332, 0], ["Sc", "4j", 0, 0.332, 0.5], ["Hf", "2d", 0, 0, 0.5], ["Co", "4l", 0, 0.5, 0.2558], ["Co", "8n", 0, 0.1645, 0.2518]], "relaxed_in": "r²SCAN", "starting_structure": "a calculated one from the Alexandria database"}, "values": {"mean_charges_e": {"Sc": 1.44, "Hf": 1.28, "Co": -1.41}, "charges_of_unlike_sites_e": {"Co1": -1.37, "Co2": -1.43}, "mean_basin_volumes_Å3": {"Sc": 10.7, "Hf": 14.5, "Co": 19.7}}, "ground_state": {"method": "r²SCAN", "program": "our DFT code", "energy_above_hull_meV_per_atom": 1, "magnetic_order": "ferromagnetic"}, "run_times": {"this_property": ["Our DFT code, r²SCAN single point with Bader charges (12 atoms, 576 k-points, spin-polarised): 90 s on 16 vCPUs (Intel Xeon)."]}}